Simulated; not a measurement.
{"formula": "In2Se2S", "space_group": "C2/m", "property": "lattice thermal conductivity", "of": {"temperature_K": 600}, "method": {"name": "the phonons' Boltzmann equation with three-phonon, four-phonon and isotope scattering, and wave-like tunnelling between branches, on forces from r²SCAN+rVV10", "program": "The DFT code, phono3py 4.13 and FourPhonon 1.3, with our own scripts for the force constants", "known_error": "In our test of r²SCAN+rVV10 near 300 K on 14 crystals of layers or chains, and none of molecules, it was typically a factor of 1.4 from the measured value, and mostly too high."}, "notes": ["The crystal is taken as perfectly ordered, and any mixing of its elements on one kind of site, as in a solid solution, would usually lower the conductivity, and greatly if their masses differ widely.", "The conductivity is a mean over directions, for the perfect lattice as it is at 0 K, whether or not that survives to this temperature.", "The force constants were fitted to the forces in 142 randomly displaced supercells, with Born charges found by perturbation theory with r²SCAN.", "The strongest bonds set the cubic forces' share, which says little of a loosely held atom.", "The carriers' medians are weighted by the heat that each mode carries, and that of the free path needn't be the product of the other two. These medians follow whichever modes still carry the heat, so more scattering can raise them.", "Branches are counted from the lowest at each wavevector.", "The phonons' mesh has 918 wavevectors, and a listed mode's share of the heat is that of all its equivalent wavevectors together. The modes nearest Γ also stand for the longer waves that the mesh misses, so their shares, and those of the lowest frequencies, depend on the mesh.", "Tunnelling between branches is in the conductivity, and is left out of the shares of the heat and of the medians.", "An element's sites are numbered in the order in which the structure lists them.", "Wavevectors q are in the reciprocal axes of the conventional cell.", "The remaining notes are on the crystal's structure and ground state.", "The gap in r²SCAN+rVV10 is typically 20 to 30% too narrow, by our tests."], "caution": "Some of these results are doubtful; see the notes after them.", "structure": {"cell": {"a": 20.118, "b": 3.967, "c": 6.797, "beta": 88.14}, "sites": [["In", "4i", 0.1189, 0, 0.4444], ["In", "4i", 0.3357, 0, -0.0011], ["Se", "4i", 0.1009, 0, 0.8141], ["Se", "4i", 0.4396, 0, 0.7226], ["S", "4i", 0.2209, 0, 0.2099]], "relaxed_in": "r²SCAN+rVV10", "starting_structure": "a calculated one from the Alexandria database"}, "values": {"conductivity_W_per_m_K": 1.2, "conductivity_by_axis_W_per_m_K": {"a": null, "b": 1.9, "c": null}, "isotopically_pure_conductivity_W_per_m_K": 1.2, "conductivity_in_100_nm_grains_W_per_m_K": 0.98, "frequency_below_which_heat_is_carried_in_100_nm_grains_cm-1": {"50%": 38, "90%": 87}, "percent_of_heat_by_the_lowest_three_branches_in_100_nm_grains": 60, "lattice_thermal_diffusivity_mm2_per_s": 0.78, "isochoric_heat_capacity_MJ_per_m3_K": 1.51, "heat_carriers": {"median_free_path_nm": 15, "median_speed_km_per_s": 1.7, "median_lifetime_ps": 7.4, "percent_of_heat_capacity_that_carries_half_the_heat": 1.3}, "frequency_below_which_heat_is_carried_cm-1": {"50%": 32, "90%": 75}, "percent_of_heat_by_frequency_cm-1": {"0 to 20": 23, "20 to 40": 39, "40 to 60": 23, "60 to 80": 6, "80 to 100": 2, "100 to 120": 1, "120 to 140": 1, "140 to 160": 1, "over 160": 4}, "percent_of_heat_by_branch": {"1": 18, "2": 26, "3": 22, "4": 10, "5": 7, "6": 2, "7 to 30": 15}, "modes_that_carry_the_most_heat": [{"branch": 3, "at": "q = (0, 0, 1/9)", "equivalent_wavevectors": 2, "frequency_cm-1": 21, "speed_km_per_s": 3.8, "lifetime_ps": 29, "percent_of_heat": 2.7}, {"branch": 3, "at": "q = (1/3, 0, 1/9)", "equivalent_wavevectors": 2, "frequency_cm-1": 20, "speed_km_per_s": 3.6, "lifetime_ps": 27, "percent_of_heat": 2.0}, {"branch": 3, "at": "q = (0, 1/17, 0)", "equivalent_wavevectors": 2, "frequency_cm-1": 20, "speed_km_per_s": 3.6, "lifetime_ps": 24, "percent_of_heat": 1.7}, {"branch": 2, "at": "q = (0, 1/17, 1/9)", "equivalent_wavevectors": 4, "frequency_cm-1": 18, "speed_km_per_s": 2.4, "lifetime_ps": 25, "percent_of_heat": 1.6}, {"branch": 2, "at": "q = (1/3, 1/17, 1/9)", "equivalent_wavevectors": 4, "frequency_cm-1": 19, "speed_km_per_s": 2.4, "lifetime_ps": 26, "percent_of_heat": 1.4}, {"branch": 3, "at": "q = (0, 1/17, 1/9)", "equivalent_wavevectors": 4, "frequency_cm-1": 25, "speed_km_per_s": 3.1, "lifetime_ps": 13, "percent_of_heat": 1.4}, {"branch": 3, "at": "q = (1/3, 0, −1/9)", "equivalent_wavevectors": 2, "frequency_cm-1": 23, "speed_km_per_s": 3.4, "lifetime_ps": 20, "percent_of_heat": 1.3}, {"branch": 2, "at": "q = (0, 1/17, 0)", "equivalent_wavevectors": 2, "frequency_cm-1": 9, "speed_km_per_s": 1.9, "lifetime_ps": 61, "percent_of_heat": 1.2}], "heat_capacity_weighted_anharmonic_linewidth_percent_of_frequency": 7.5, "cubic_forces_at_classical_thermal_displacements_percent_of_harmonic": 29, "four_phonon_percent_of_heat_carrying_phonons_scattering": 15, "tunnelling_percent_of_conductivity": 14}, "ground_state": {"method": "r²SCAN+rVV10", "program": "dft", "energy_above_hull_meV_per_atom": 45, "magnetic_order": "none"}, "notes_on_the_results": {"notes": ["The lowest value by direction isn't settled, since much of it is tunnelling between modes, which this method overestimates across weakly bound layers or chains. So only the highest counts as a value.", "The conductivity would be 17% higher without four-phonon scattering, and 3% lower in the relaxation-time approximation.", "Our own correction for the longest sound waves, which phono3py's mesh samples poorly, gives 8% of the conductivity.", "The grains' walls are taken to scatter every phonon. The conductivity in grains includes 0.17 W/(m K) of tunnelling, which was calculated again with the walls' scattering added to the modes' widths.", "Tunnelling isn't calculated again for the mean values without four-phonon scattering and with one isotope of each element, but is held at 0.17 W/(m K).", "By the fitted force constants, the lowest optical mode at Γ is 23 cm⁻¹, with 56% of its kinetic energy on In (40% on In1 and 16% on In2) and 41% on Se (27% on Se2 and 13% on Se1); and the lowest mode of the waves that double the cell, at the zone-boundary point q = (1, 0, 0), is 13 cm⁻¹, moving the atoms mostly along c, with 57% of its kinetic energy on In (29% on In1 and 28% on In2) and 35% on Se (19% on Se1 and 16% on Se2). Under 40 cm⁻¹ the fit can be off by tens of cm⁻¹, and can hide a weak instability. A mode can be low because its atoms are heavy, so these shares needn't show which atom is held most loosely.", "At 600 K its phonons are strongly damped. Heat then also shifts their frequencies, which is left out, and can change the value by a third or more.", "A separate calculation of its harmonic spectrum, by frozen waves, found no imaginary mode at its own wavevectors.", "The remaining notes are on the crystal's structure and ground state.", "The crystal's relaxation moved far from the starting structure."]}, "run_times": {"this_property": ["Drawing of randomly displaced supercells: 1 s on 4 vCPUs (Intel Xeon).", "r²SCAN+rVV10 single point, 146 runs: from 9 s (30 atoms, 10 k-points) to 52 s (50 atoms, 24 k-points) on 16 vCPUs (AMD EPYC), summing to 42 min.", "r²SCAN DFPT permittivity and Born charges with their ground state (10 atoms, 60 k-points, further k-points of its own for the field's response): 71 s on 16 vCPUs (AMD EPYC).", "phono3py and FourPhonon, phonon Boltzmann transport with three-phonon scattering and randomly sampled four-phonon processes, after a fit of force constants to given forces (10 atoms, 918 three-phonon q-points): 5.4 min on 16 vCPUs (AMD EPYC).", "Together these used 13 vCPU-hours."]}}